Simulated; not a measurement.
{"formula": "BiCdInBr6", "space_group": "P-31c", "property": "orbital make-up of the electronic states", "method": {"name": "r²SCAN+rVV10, with Löwdin's projections of the states", "program": "our DFT code", "known_error": "In our tests on 61 crystals, our DFT code and VASP agreed within 0.05 eV on a centre and 1 point on a share nine times in ten, but another choice of orbitals often changes a share by 10 to 60% of itself, and typically moves a centre by 0.1 eV, or by 0.3 for an early metal's d and 0.7 for a metal's p."}, "notes": ["Our DFT code projects the states on free atoms' orbitals, made orthogonal by Löwdin's method, and our own script averages over energy, so counts and shares are approximate.", "A shell's centre is the mean energy of the middle 80% of its filled states, over all its element's atoms, and its marks are the means around their 10% and 90% points. Its count includes its share of the bonds, so a formally empty shell has one too.", "In our tests against measurement (in arXiv:1505.05245 and arXiv:2007.11150), r²SCAN put the d states of Zn and Cd 1.6 to 3.2 eV too high.", "Energies are from the valence-band top, and states are counted down to −17 eV. A shell may have gaps between its marks, so its centre is a mean and needn't be a level. Weight in a distant band can pull a mark far out, and the centre too.", "The shares of the highest filled and the lowest empty state are means over any states that are degenerate with them. Those within 0.3 eV can differ, since a flatter band nearby can outweigh that state.", "The rest of the states lies in shells that aren't named, such as most elements' outer s, or in no orbital, as between the atoms. Most metals' empty p shells aren't projected on, so their neighbours' counts and shares take in part of that weight.", "These states are calculated without spin–orbit coupling, which would split Bi 6p, Br 4p and In 5p.", "The remaining notes are on the crystal's structure and ground state.", "Without spin–orbit coupling, the gap in r²SCAN+rVV10 of a compound of Pb, Bi or Po can be far wider than the real one, as it is in PbTe and Bi₂Te₃.", "With spin–orbit coupling a gap in r²SCAN+rVV10 is usually too narrow, so it needn't be nearer the real one than the gap without."], "structure": {"cell": {"a": 7.234, "c": 13.844}, "sites": [["Bi", "2c", "1/3", "2/3", 0.25], ["Cd", "2d", "2/3", "1/3", 0.25], ["In", "2b", 0, 0, 0], ["Br", "12i", 0.0097, 0.3712, 0.6314]], "relaxed_in": "r²SCAN+rVV10", "starting_structure": "a calculated one from the Alexandria database"}, "values": {"filled_shells": {"Bi 6s": {"electrons_per_atom": 2.0, "centre_eV": -10.33, "lower_mark_eV": -13.5, "upper_mark_eV": -3.9}, "Bi 6p": {"electrons_per_atom": 2.0, "centre_eV": null, "lower_mark_eV": null, "upper_mark_eV": -3.0}, "Cd 4d": {"electrons_per_atom": 10.0, "centre_eV": -8.24, "lower_mark_eV": -8.3, "upper_mark_eV": -8.2}, "In 5s": {"electrons_per_atom": 1.9, "centre_eV": -2.28, "lower_mark_eV": -4.9, "upper_mark_eV": -0.2}, "In 5p": {"electrons_per_atom": 0.8, "centre_eV": null, "lower_mark_eV": null, "upper_mark_eV": -2.0}, "Br 4p": {"electrons_per_atom": 5.4, "centre_eV": -2.56, "lower_mark_eV": -4.4, "upper_mark_eV": -1.5}}, "shares_within_0.3_eV_of_the_valence_band_top_percent": {"Br 4p": 49, "In 5s": 44, "Bi 6p": 2, "Bi 6s": 1, "the rest": 3}, "shares_within_0.3_eV_of_the_conduction_band_bottom_percent": {"Bi 6p": 47, "In 5p": 19, "Br 4p": 19, "the rest": 15}, "shares_of_the_highest_filled_state_percent": {"Br 4p": 50, "In 5s": 48, "Cd 4d": 1, "the rest": 1}, "shares_of_the_lowest_empty_state_percent": {"Bi 6p": 48, "In 5p": 23, "Br 4p": 15, "the rest": 13}}, "ground_state": {"method": "r²SCAN+rVV10", "program": "our DFT code", "energy_above_hull_meV_per_atom": 66, "magnetic_order": "none"}, "notes_on_the_results": {"notes": ["Part of Bi 6p lies far down, among the s bands, which pull its lower mark down to −13.5 eV, and can pull its centre too, which comes out at −4.86 eV, so neither is given as a value.", "Part of In 5p lies far down, among the s bands, which pull its lower mark down to −15.0 eV, and can pull its centre too, which comes out at −5.24 eV, so neither is given as a value."]}, "run_times": {"this_property": ["Our DFT code, r²SCAN+rVV10 single point with density of states (18 atoms, 48 k-points, 324-point k-mesh for the density of states): 51 s on 16 vCPUs (Intel Xeon)."]}}